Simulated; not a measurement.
{"formula": "RbTlNpSe3", "space_group": "P2_1/m", "property": "refractive index and optical absorption", "method": {"name": "r²SCAN+rVV10 by independent particles, moved to HSE06's gap, without excitons, local fields, phonons or spin–orbit coupling", "program": "dft", "known_error": "In our test on PbTe, whose gap spin–orbit coupling nearly closes, this method falsely made it a solar cell of 28% efficiency."}, "notes": ["Spin–orbit coupling, which is left out, splits a partly filled f shell, and may change the gap and this spectrum markedly.", "The onsets share the error of HSE06's gap. We have no test on such magnets, and in our tests on four magnetic dioxides of actinides HSE06 missed the measured gap by 0.3 eV on average.", "The remaining notes are on the crystal's structure and ground state.", "A partly filled 5f shell has several states in r²SCAN, and a calculation can end in one that is up to 0.1 eV per atom above the lowest, with another gap and another ranking of the magnetic orders.", "The ground state's moments on neptunium are the spins alone, without the orbital moments that spin–orbit coupling brings. The real moments on neptunium, and their order, may be quite different, or they may vanish.", "r²SCAN puts the filled 5f levels of neptunium too high and the empty ones too low, so the real gap may be much wider than r²SCAN's.", "The ground state's band edges weren't searched for again with spin–orbit coupling, so its gap with that may be too wide. The ground state's two gaps alone don't show whether spin–orbit coupling has inverted the bands.", "With spin–orbit coupling a gap in r²SCAN+rVV10 is usually too narrow, unless the bands are inverted, so it needn't be nearer the real one than the gap without.", "r²SCAN+rVV10 can choose the wrong magnetic order, or give one to a crystal that really has none."], "caution": "Some of these results are doubtful; see the notes after them.", "values": {"refractive_index_at_long_wavelengths": 2.55, "electronic_permittivity": 6.52, "refractive_index_at_589_nm": 2.96, "refractive_index_at_589_nm_by_polarisation": {"at 8° from a": 2.61, "nearly perpendicular to the ab plane": 3.1, "along b": 3.17}, "birefringence_at_long_wavelengths": 0.287, "birefringence_at_589_nm": 0.561, "abbe_number": null, "onset_of_direct_absorption_at_1_per_μm_eV": 1.89, "onset_above_band_gap_eV": 0.21, "onset_of_direct_absorption_at_10_per_μm_eV": 2.14, "direct_absorption_at_589_nm_per_μm": 9.6, "efficiency_of_an_ideal_solar_cell_0.5_μm_thick_by_direct_absorption_percent": 22.0}, "structure": {"cell": {"a": 8.519, "b": 4.266, "c": 10.568, "beta": 95.37}, "sites": [["Rb", "2e", 0.0908, 0.25, 0.1798], ["Tl", "2e", 0.7575, 0.25, 0.5024], ["Np", "2e", 0.4118, 0.25, 0.8307], ["Se", "2e", 0.1381, 0.25, 0.6787], ["Se", "2e", 0.4695, 0.25, 0.3071], ["Se", "2e", 0.6956, 0.25, 0.0089]], "relaxed_in": "r²SCAN+rVV10", "starting_structure": "a calculated one from the Alexandria database"}, "ground_state": {"method": "r²SCAN+rVV10", "program": "dft", "energy_above_hull_meV_per_atom": 7, "magnetic_order": "antiferromagnetic", "kind_of_order_is_decided_in_this_method": false}, "notes_on_the_results": {"notes": ["Spin–orbit coupling takes much of r²SCAN+rVV10's gap, so this spectrum, which lacks it, may be far from the real one.", "Every transition is moved up by 0.77 eV, which makes the least direct gap 1.81 eV, as in HSE06. The band gap in HSE06 is 1.69 eV, and without phonons nothing is absorbed between the two.", "The transition across r²SCAN+rVV10's least direct gap is forbidden or nearly so: its Kane energy 2|p|²/m is under 0.01 eV. The first transition at that point whose mean Kane energy is 1 eV or more lies 2.56 eV higher.", "The polarisations' onsets lie close together: their spread, from where one reaches 1 per μm to where all do, is 0.04 eV.", "Up to 9 eV, the mean ε₂, smoothed by 0.1 eV, has peaks of 3.0 at 2.3 eV and 9.7 at 5.9 eV.", "Light of 589 nm lies above the direct gap, so the index there is the real part of a complex one, which we haven't tested and which can change fast with the wavelength. The mean index doesn't rise from 656 nm to 486, where it is 3.07 and 2.54, so it has no Abbe number.", "Sunlight (AM1.5G) offers 22.8 mA/cm² above the band gap of 1.69 eV, of which a film 500 nm thick on a mirror, with no reflection at its front, absorbs 17.3 by direct transitions. With only the radiative loss of a perfect absorber with that gap, a film's efficiency would be 22.0%.", "In a magnet one shift for all transitions is crude, and those within an ion's own shell, which colour many such crystals, are missing. Local fields would lower the index and the absorption most for light polarised perpendicular to its layers. In our tests on four layered semiconductors, that index less the one within the layers was 0.2 to 0.6 too high, so a large birefringence may be half the real one, and a small one many times too small or of the wrong sign. With Tl and Np, spin–orbit coupling could lower the edge by anything from almost nothing to about 1.2 eV, and no value from this spectrum is corrected for that. If p, d or f levels of Tl and Np form a band edge, spin–orbit coupling mixes them, which can brighten a weak or forbidden transition, though not one that parity forbids. r²SCAN+rVV10 misplaces the f levels of Np, so the transitions from or to them are unreliable.", "The remaining notes are on the crystal's structure and ground state.", "The magnetic order is undecided, since the lowest states are too close to rank with confidence.", "The gap depends on the order: in r²SCAN+rVV10 and on the same k-points, another state, with a net moment of 0.8 μB per formula unit, has a gap that is 0.08 eV narrower."]}, "run_times": {"this_property": ["HSE06 single point with band energies, 2 runs (24 atoms, 15 k-points, bands at 10 k-points, spin-polarised): 28 to 44 min each on 32 vCPUs (Intel Xeon).", "PBEsol+U single point, 2 runs (24 atoms, 6 k-points, spin-polarised): 2.9 to 3.9 min each on 4 vCPUs (Intel Xeon).", "PBEsol+U search for the lowest filling of the orbitals (24 atoms, 6 k-points, spin-polarised, light settings): 4.5 min on 4 vCPUs (Intel Xeon).", "r²SCAN+rVV10 single point with independent-particle optics, 2 runs (24 atoms, 64 k-points, spin-polarised): 11 min (1 k-point for the optics, 87 empty bands) and 86 min (180 empty bands, k·p interpolation between the k-points) on 32 vCPUs (Intel Xeon).", "Together these used 91 vCPU-hours."]}}